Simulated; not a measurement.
{"formula": "RbLiHfSe3", "space_group": "Cmcm", "property": "effective masses", "method": {"name": "r²SCAN+rVV10 without spin–orbit coupling or phonons, as the bare bands' conductivity masses, averaged over each edge's carriers at 300 K", "program": "The DFT code and BoltzTraP2 26.3.1", "known_error": "In our tests against HSE06 with spin–orbit coupling, r²SCAN's mean masses were 8% off for the electrons of 12 semiconductors and 13% off for the holes of nine, which were mostly too light."}, "notes": ["A carrier's mass is the harmonic mean over directions.", "The distance to the next band is the least at one k-point, among the states within 0.1 eV of the edge.", "Coordinates of k are in the reciprocal axes of the conventional cell.", "The remaining notes are on the crystal's structure and ground state.", "The gap in r²SCAN+rVV10 is typically 20 to 30% too narrow, by our tests.", "With spin–orbit coupling a gap in r²SCAN+rVV10 is usually too narrow, so it needn't be nearer the real one than the gap without."], "caution": "Some of these results are doubtful; see the notes after them.", "structure": {"cell": {"a": 3.925, "b": 14.808, "c": 10.356}, "sites": [["Rb", "4c", 0, 0.2588, 0.25], ["Li", "4c", 0, 0.5425, 0.25], ["Hf", "4a", 0, 0, 0], ["Se", "4c", 0, 0.9463, 0.25], ["Se", "8f", 0, 0.3788, 0.543]], "relaxed_in": "r²SCAN+rVV10", "starting_structure": "a calculated one, made by putting other elements into a structure from the Materials Project or the Crystallography Open Database and relaxing it with the learned potential PET-OMat"}, "values": {"electron_mass_mₑ": 0.54, "electron_masses_by_direction_mₑ": {"along a": 0.32, "along c": 0.43, "along b": 18}, "electron_density_of_states_mass_mₑ": 2.1, "effective_density_of_conduction_states_at_300_K_per_cm3": 7.6e+19, "conduction_bottom_at": "zone-boundary point k = (0.5, 0.5, 0)", "distance_to_the_next_conduction_band_eV": 0.06, "hole_mass_mₑ": 0.44, "hole_masses_by_direction_mₑ": {"along a": 0.2, "along c": 0.62, "along b": 4.0}, "hole_density_of_states_mass_mₑ": 0.7, "effective_density_of_valence_states_at_300_K_per_cm3": 1.5e+19, "valence_top_at": "Γ", "distance_to_the_next_valence_band_eV": 0.1}, "ground_state": {"method": "r²SCAN+rVV10", "program": "dft", "energy_above_hull_meV_per_atom": 0, "magnetic_order": "none"}, "notes_on_the_results": {"notes": ["HSE06 puts the conduction bottom at zone-boundary point k = (0, 1, 0), so the electrons' masses may differ from these."]}, "run_times": {"this_property": ["r²SCAN+rVV10 single point with band energies, 6 runs (12 atoms, 48 k-points): from 8 s (bands at 252 k-points) to 23 s (bands at 320 k-points) on 16 vCPUs, summing to 1.7 min.", "r²SCAN+rVV10 single point with band energies (12 atoms, 48 k-points, bands at 1 k-point): 20 s on 4 vCPUs (Intel Xeon).", "BoltzTraP2, band interpolation and Boltzmann transport (12 atoms, 6 bands, 694 irreducible k-points): 19 s on 4 vCPUs (AMD EPYC).", "Together these used 30 vCPU-minutes."]}}